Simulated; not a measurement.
{"formula": "LiBaAs", "space_group": "P-6m2", "property": "point defect", "of": {"defect": "Ge on As's site"}, "method": {"name": "r²SCAN+rVV10 supercell at one k-point, searched from several starting structures in PBEsol, corrected for its size, and set against HSE06's band edges", "program": "VASP 6.6.1, with our DFT code for the band edges and the permittivity, and pydefect 0.10.1 for the correction", "known_error": "Twenty-four acceptors' levels were 0.26 eV from measured ones on average, and mostly too deep; formation energies were 0.5 eV off for Schottky and Frenkel pairs, nearly all in halides, and a like calculation of neutral oxygen vacancies was 0.8 eV off."}, "notes": ["Charges from +3 to −1 were calculated, in a supercell of 48 atoms whose images lie 11.9 Å apart. There, at one mean-value k-point, away from Γ, VASP relaxed 19 defect structures with PBEsol, and then, with r²SCAN+rVV10, the best at each charge that the defect held. A relaxation stops, often at its first step in the second functional, once it is predicted to gain under 4 meV more in the first or 8 meV in the second, and that gain is counted. One that runs out of steps may have up to 50 meV left. The size correction (after Kumagai and Oba) uses a static permittivity of 14 to 31 by axis.", "The remaining notes are on the crystal's structure and ground state.", "A real form can lie above another if it is made at high pressure or temperature. DFT can also misrank two forms, as r²SCAN puts rutile above anatase, and hcp Co above bcc."], "caution": "The crystal's structure or ground state is in some doubt; see the notes after the results.", "structure": {"cell": {"a": 4.506, "c": 4.571}, "sites": [["Li", "1a", 0, 0, 0], ["Ba", "1d", "1/3", "2/3", 0.5], ["As", "1e", "2/3", "1/3", 0]], "relaxed_in": "r²SCAN+rVV10", "starting_structure": "a calculated one from the Materials Project"}, "values": {"host_band_gap_eV": 1.22, "stable_charges": [1, 0, -1], "transition_levels": [{"charges": "+1/0", "above_valence_band_eV": 0.21, "below_conduction_band_eV": 1.02}, {"charges": "0/-1", "above_valence_band_eV": 0.65, "below_conduction_band_eV": 0.57}], "formation_energy_with_fermi_level_at_valence_band_top_eV": {"+3": 0.9, "+2": 0.73, "+1": 0.62, "0": 0.82, "-1": 1.47}, "formation_energy_with_fermi_level_in_mid_gap_eV": 0.82, "growth_for_these_energies": {"favours_the_defect": "most", "chemical_potentials_from_elements_at_0_K_eV": {"Ge": -0.97, "As": -2.64}, "in_equilibrium_with": ["solid Li₄BaAs₂ from OQMD", "solid Ba₃Ge₂ (structure by analogy)"]}, "unpaired_electrons": {"+1": 2, "0": 1, "-1": 0}, "capture_of_a_carrier": {"charge_before": -1, "captures": "hole", "zero_phonon_line_eV": 0.65, "relaxation_energy_eV": 0.21, "mean_phonon_energy_meV": 23, "huang_rhys_factor": 9.1, "classical_barrier_to_nonradiative_capture_eV": 0.22, "emission_peak_if_radiative_eV": 0.43, "emission_width_at_300_K_eV": 0.26}}, "ground_state": {"method": "r²SCAN+rVV10", "program": "our DFT code", "energy_above_hull_meV_per_atom": 44, "magnetic_order": "none"}, "notes_on_the_results": {"notes": ["Aligned by the mean electrostatic potential, HSE06's valence-band top lies 0.24 eV below r²SCAN+rVV10's, and its conduction-band bottom 0.09 eV above r²SCAN+rVV10's, whose gap is 0.89 eV with the supercell's settings. Unless it is said below, a deep level stays put while those edges move, so its depth changes by that edge's shift.", "At a charge of −1, it has 3 Li at 2.64 Å and 6 Ba at 3.45 Å, where As had 3 Li at 2.60 Å and 6 Ba at 3.46 Å. At a charge of 0, with one unpaired electron and 60% of the atoms' spin on one Ge, it has 3 Li at 2.68 Å and 6 Ba at 3.48 Å, where As had 3 Li at 2.60 Å and 6 Ba at 3.46 Å. At a charge of +1, with two unpaired electrons and 57% of the atoms' spin on one Ge, it has 3 Li at 2.69 to 2.78 Å and 6 Ba at 3.51 to 3.57 Å, where As had 3 Li at 2.60 Å and 6 Ba at 3.46 Å.", "At a charge of −1 the defect can capture a hole from the valence-band top, which frees 0.65 eV. The atoms then move, by 2.1 amu^½ Å in mass-weighted distance, and give 0.21 eV to phonons, so the emission peaks at 0.43 eV. Of that relaxation, 0.13 eV is the correction for the cell's size, mostly for the ions' polarisation beyond it. The motion and its forces are only those within the cell. By the forces that set off that motion, the phonons' mean energy is 23 meV, and so the Huang–Rhys factor is 9.1. That makes the band 0.17 eV wide at half its height in the cold, and 0.26 eV at 300 K. The two states' parabolas cross 0.22 eV up, which is the classical barrier to capture without light. Any error in HSE06's gap passes into these energies. Stiff modes rule the phonons' mean energy, so the Huang–Rhys factor is a lower bound. In our tests in GaN, this method's emission peaks were 0.15 to 0.9 eV too low.", "At a charge of +3 and +2, where it isn't stable, the last carriers may be the band's own, which only so small a cell holds near the defect. The level (+1/0) lies inside r²SCAN's own valence band, and would leave the gap if it moved with that edge to HSE06's. Each charge's spin was chosen at a k-point that splits degenerate levels, and in PBEsol unless another came close there, so a higher one may be the true one. Only the nearest neighbours are listed, so longer bonds may be left out.", "The remaining notes are on the crystal's structure and ground state.", "The crystal lies 44 meV per atom above another structure of this formula, one built by analogy with a form of LiBaP, in space group P6_3/mmc.", "At its size, the gap in r²SCAN+rVV10 is typically 20 to 40% too narrow, by our tests, and can be under half the real one."]}, "run_times": {"this_property": ["Our DFT code, r²SCAN single point, 2 runs (3 atoms): 7 s (5×5×5 k-mesh) and 7 s (8×8×8 k-mesh) on 4 vCPUs (AMD EPYC).", "Our DFT code, r²SCAN single point with band energies, 2 runs (3 atoms, 7×7×7 k-mesh): 7 s (bands at 3 k-points) and 11 s (bands at 133 k-points) on 4 vCPUs (AMD EPYC).", "Our DFT code, HSE06 single point with band energies (3 atoms, 6×6×6 k-mesh, bands at 1 k-point): 21 s on 16 vCPUs (AMD EPYC).", "Our DFT code, r²SCAN single point with band energies (3 atoms, 7×7×7 k-mesh, bands at 4 k-points): 8 s on 4 vCPUs (Intel Xeon).", "Our DFT code, r²SCAN DFPT Γ-point phonons, permittivity and Born charges with their ground state (3 atoms, 7×7×7 k-mesh, further k-points of its own for the field's response): 59 s on 4 vCPUs (Intel Xeon).", "pydefect, finite-size charge corrections, 30 runs: 1 to 4 s each on 4 vCPUs (AMD EPYC), summing to 63 s.", "Its runs, timed or not, include those on the perfect crystal, and any on an element, but not those behind its hull of competing phases."]}}